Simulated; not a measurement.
{"material": "amorphous SiO₂/largely crystalline HfO₂ with an oxide layer of 75% Ce and 25% V", "family": "dipole layers between amorphous silica and largely crystalline hafnia", "design": {"dopant": "V", "codopant": "Ce", "share": 75}, "added_cations_1e14_per_cm2": {"Ce": 5.44, "V": 1.81}, "method": "Learned potentials made this structure. NEP89 quenched the two films, and PET-MAD relaxed them, and then, with every mass set to 25 u, melted the middle of the stack at 5000 K, held it at 3200 K for 4.5 ps, cooled it to 1400 K in 9 ps and then to 100 K, and relaxed it. r²SCAN at 500 eV (PAW, Γ point, dipole correction) then relaxed it for up to 12 steps, towards 0.12 eV/Å. Atoms tagged 0 stayed where the potentials put them, and those tagged 2 moved as one body. The undoped stacks' and crystalline oxides' values were calculated beforehand in the DFT code, with the same PAW files. A threshold shift is the vacuum step of a blank, which is the same stack with a layer of HfO₂, less this stack's.", "check_against_measurements": "This method missed its check: for six elements, differences between mean shifts were 0.32 V off, where 0.25 was allowed and predicting no change gives 0.44. That supports a large change's direction, and not its size. The other quantities are unchecked. No measured shift was compared for Ce. No measured shift was compared for V.", "limits": "There is no silicon channel, gate metal or fixed charge, and the layer was put at the interface by hand. The potentials have no explicit long-range electrostatics. PET-MAD's energies favour large dipoles more than r²SCAN's do, so it probably exaggerates differences between layers. The slab's free faces can set its gap. The melt's height is fixed by an assumed volume for each oxide, which the added thickness mostly repeats.", "note": "This is one small glass. Its step scatters from glass to glass by 0.6 to 1.2 V, depending on the layer, so only the mean of many is a prediction. A state's shares are as the DFT code divides it among the atoms, and another division would give other shares.", "zero_of_the_shifts": "The blank only adds HfO₂ to HfO₂, which should shift nothing, yet its vacuum step lies 0.26 ± 0.05 V from that of the stack with no layer, for an unknown cause. So the zero of these shifts is unsure by about that much, and those from the blank were mostly more negative than the measured ones.", "threshold_shift_of_all_cells_V": {"mean": -0.461, "standard_error": 0.061, "cells": 122, "mean_from_the_stack_with_no_layer": -0.198}, "r2SCAN": {"vacuum_step_hafnia_less_silica_eV": -0.14, "slab_gap_eV": 0.595, "highest_filled_state_shares": {"Si": 0.0, "O": 0.95, "Hf": 0.04, "V": 0.0, "Ce": 0.0}, "lowest_empty_state_shares": {"Si": 0.0, "O": 0.04, "Hf": 0.0, "V": 0.0, "Ce": 0.95}, "threshold_shift_V": -1.334, "largest_force_left_eV_per_angstrom": 0.113, "dopants": {"Ce": {"effective_coordination_number": 4.69, "oxygen_bond_angstrom": 2.219, "share_of_its_oxygens_on_Si": 0.22, "share_of_its_oxygens_on_Hf": 0.61}, "V": {"effective_coordination_number": 4.27, "oxygen_bond_angstrom": 1.749, "share_of_its_oxygens_on_Si": 0.0, "share_of_its_oxygens_on_Hf": 0.67}}, "Si_O_Si_bridges": 44, "oxygens_on_one_Si": 8, "O_O_bonds": 0}, "structure_from_the_learned_potentials": {"cell_angstrom": [10.5, 10.5, 30.0], "elements": "Si Si O O O O O Si O O Si O O O Si O O O Si O O Si Si O O O O Si O O O O Si O Si O Si O Si O O O O O Si O Si Si Si O O Si Si O O O O O O Si O O O O O Si O Si Si O Si O O O O Hf O Hf Hf Hf O O O O O O Hf Hf Hf O O O Hf Hf Hf O O O O O Hf O O O O Hf Hf O O Hf O Hf O O O Hf Hf O O O Hf Hf O O Hf O Hf Hf O Hf O Hf O O O O O O O O O O O O V O O O O Ce O O Ce O O O O O O O Ce O O Ce Ce O O V Ce", "tags": "0001110101000000110010010001101100011110110111111000000001011011000101102221221221121121121221121121222211112222121212121211112221221111111122221111111111111111111111111", "positions_angstrom": [[7.484, 8.54, 6.404], [7.099, 0.85, 6.393], [1.597, 6.34, 6.062], [5.112, 0.942, 12.367], [4.014, 7.855, 14.981], [8.43, 9.576, 11.938], [4.735, 9.194, 9.071], [1.637, 7.974, 11.474], [6.748, 2.186, 5.526], [9.108, 7.445, 10.56], [2.865, 2.581, 6.529], [6.34, 3.605, 7.637], [8.898, 7.745, 6.451], [1.711, 3.65, 6.092], [1.023, 4.974, 6.704], [5.766, 0.5, 7.292], [3.943, 2.935, 13.923], [8.457, 4.292, 12.827], [5.43, 6.338, 6.168], [4.28, 2.982, 5.889], [4.964, 2.567, 10.388], [6.027, 9.98, 8.543], [9.657, 0.68, 8.223], [9.876, 2.481, 11.574], [5.428, 6.012, 7.783], [2.886, 7.628, 8.019], [1.308, 4.886, 8.306], [4.913, 4.171, 10.567], [9.301, 6.908, 14.296], [9.919, 5.189, 6.512], [6.395, 0.355, 9.897], [8.638, 1.814, 13.745], [6.574, 5.019, 8.42], [10.076, 2.051, 9.017], [5.82, 3.424, 6.096], [1.513, 3.218, 10.25], [5.929, 1.429, 11.042], [5.648, 4.814, 14.582], [2.778, 7.05, 14.327], [6.456, 7.503, 5.738], [4.757, 4.665, 12.082], [9.806, 4.715, 10.062], [7.07, 8.876, 7.952], [1.049, 6.579, 10.841], [8.464, 2.736, 12.426], [6.287, 4.834, 9.983], [4.404, 4.478, 13.642], [4.173, 1.281, 13.696], [9.418, 9.066, 10.782], [3.097, 2.569, 8.129], [2.08, 8.963, 5.933], [1.762, 10.338, 6.763], [2.645, 7.499, 6.414], [8.332, 1.097, 7.413], [2.472, 10.2, 8.207], [7.482, 9.965, 5.592], [10.321, 6.966, 8.462], [2.651, 8.66, 10.431], [4.007, 6.961, 5.725], [10.187, 6.337, 9.988], [6.398, 8.516, 18.331], [2.395, 1.121, 6.008], [0.383, 9.031, 11.602], [3.637, 4.657, 9.685], [0.201, 0.15, 7.092], [9.241, 6.435, 7.341], [7.943, 5.784, 8.033], [10.39, 3.159, 10.182], [3.154, 8.936, 8.941], [9.489, 10.005, 9.41], [2.415, 3.824, 9.049], [5.884, 4.93, 5.44], [5.649, 4.158, 22.543], [5.651, 7.658, 22.537], [8.176, 0.664, 22.738], [9.83, 7.699, 20.657], [8.173, 7.663, 22.734], [4.392, 0.658, 24.121], [2.297, 8.952, 18.78], [9.642, 4.16, 24.133], [2.922, 7.655, 22.728], [2.64, 0.793, 13.501], [9.2, 6.275, 17.584], [0.402, 0.671, 22.539], [9.558, 3.529, 19.293], [8.021, 4.379, 15.688], [4.394, 4.156, 24.126], [6.052, 4.988, 16.497], [9.476, 4.963, 14.398], [5.682, 2.41, 24.5], [4.146, 7.397, 19.722], [0.398, 4.158, 22.55], [9.642, 7.661, 24.122], [3.246, 5.663, 19.121], [9.138, 4.067, 17.401], [3.243, 2.404, 24.555], [1.754, 9.468, 20.796], [0.56, 3.645, 14.024], [0.434, 9.413, 24.484], [3.322, 2.378, 17.659], [1.81, 9.409, 23.016], [0.4, 7.657, 22.539], [2.926, 0.661, 22.73], [3.243, 9.406, 24.542], [6.742, 5.902, 20.927], [0.422, 0.485, 20.411], [7.883, 4.365, 20.28], [7.249, 2.243, 11.504], [8.492, 5.916, 24.554], [9.646, 0.662, 24.124], [5.653, 0.668, 22.541], [1.806, 2.408, 23.029], [6.928, 0.405, 17.306], [5.682, 9.409, 24.488], [7.34, 4.622, 18.347], [7.058, 5.911, 23.026], [0.655, 4.224, 20.372], [8.174, 4.161, 22.746], [1.248, 2.369, 20.865], [3.244, 5.911, 24.552], [6.052, 7.695, 20.267], [7.061, 9.413, 23.025], [7.444, 2.476, 20.801], [1.972, 5.725, 20.789], [0.5, 7.24, 16.978], [1.657, 4.387, 18.55], [4.391, 7.656, 24.116], [1.806, 5.905, 23.028], [8.495, 9.412, 24.552], [0.123, 0.49, 17.118], [0.432, 5.913, 24.5], [7.058, 2.412, 23.031], [9.5, 0.698, 18.87], [6.776, 6.914, 16.53], [6.669, 9.454, 20.923], [5.32, 1.406, 19.26], [7.151, 9.69, 14.882], [1.446, 6.97, 15.223], [8.121, 7.52, 19.537], [9.123, 2.14, 16.731], [8.494, 2.411, 24.56], [5.682, 5.91, 24.493], [0.434, 2.408, 24.503], [2.922, 4.157, 22.744], [4.774, 2.726, 18.402], [4.966, 0.746, 15.006], [1.243, 1.888, 16.11], [10.172, 10.478, 15.062], [3.872, 9.529, 17.681], [7.401, 0.513, 19.631], [2.364, 7.672, 12.866], [4.552, 4.078, 19.479], [8.845, 8.989, 14.029], [2.305, 6.986, 17.865], [9.548, 5.576, 20.755], [3.157, 5.431, 14.097], [8.96, 8.694, 16.938], [5.887, 2.962, 16.986], [4.102, 5.087, 17.108], [0.406, 7.866, 19.074], [0.66, 1.584, 13.894], [9.421, 9.63, 20.87], [1.504, 0.381, 18.672], [7.228, 1.496, 15.677], [2.213, 3.841, 16.378], [0.176, 4.843, 16.28], [1.085, 9.159, 16.983], [7.949, 7.598, 17.703], [5.236, 9.143, 16.279]]}, "structure_after_r2SCAN": {"cell_angstrom": [10.5, 10.5, 30.0], "elements": "Si Si O O O O O Si O O Si O O O Si O O O Si O O Si Si O O O O Si O O O O Si O Si O Si O Si O O O O O Si O Si Si Si O O Si Si O O O O O O Si O O O O O Si O Si Si O Si O O O O Hf O Hf Hf Hf O O O O O O Hf Hf Hf O O O Hf Hf Hf O O O O O Hf O O O O Hf Hf O O Hf O Hf O O O Hf Hf O O O Hf Hf O O Hf O Hf Hf O Hf O Hf O O O O O O O O O O O O V O O O O Ce O O Ce O O O O O O O Ce O O Ce Ce O O V Ce", "tags": "0001110101000000110010010001101100011110110111111000000001011011000101102221221221121121121221121121222211112222121212121211112221221111111122221111111111111111111111111", "positions_angstrom": [[7.484, 8.54, 6.404], [7.099, 0.85, 6.393], [1.597, 6.34, 6.062], [5.146, 0.928, 12.309], [4.07, 7.785, 14.881], [8.44, 9.627, 11.884], [4.735, 9.194, 9.071], [1.639, 7.958, 11.454], [6.748, 2.186, 5.526], [9.102, 7.448, 10.552], [2.865, 2.581, 6.529], [6.34, 3.605, 7.637], [8.898, 7.745, 6.451], [1.711, 3.65, 6.092], [1.023, 4.974, 6.704], [5.766, 0.5, 7.292], [3.916, 2.876, 13.85], [8.481, 4.316, 12.722], [5.43, 6.338, 6.168], [4.28, 2.982, 5.889], [4.962, 2.544, 10.316], [6.027, 9.98, 8.543], [9.657, 0.68, 8.223], [9.877, 2.466, 11.523], [5.428, 6.012, 7.783], [2.886, 7.628, 8.019], [1.308, 4.886, 8.306], [4.915, 4.146, 10.506], [9.381, 6.894, 14.156], [9.919, 5.189, 6.512], [6.431, 0.351, 9.873], [8.633, 1.837, 13.664], [6.574, 5.019, 8.42], [10.076, 2.051, 9.017], [5.82, 3.424, 6.096], [1.523, 3.221, 10.242], [5.945, 1.434, 10.99], [5.711, 4.683, 14.453], [2.829, 6.988, 14.252], [6.456, 7.503, 5.738], [4.727, 4.623, 12.012], [9.807, 4.716, 10.039], [7.07, 8.876, 7.952], [1.044, 6.57, 10.825], [8.467, 2.757, 12.351], [6.298, 4.824, 9.976], [4.423, 4.403, 13.566], [4.166, 1.228, 13.613], [9.425, 9.068, 10.756], [3.097, 2.569, 8.129], [2.08, 8.963, 5.933], [1.762, 10.338, 6.763], [2.645, 7.499, 6.414], [8.332, 1.097, 7.413], [2.472, 10.2, 8.207], [7.482, 9.965, 5.592], [10.321, 6.966, 8.462], [2.638, 8.671, 10.422], [4.007, 6.961, 5.725], [10.179, 6.337, 9.982], [6.393, 8.435, 18.133], [2.395, 1.121, 6.008], [0.38, 9.012, 11.598], [3.652, 4.664, 9.628], [0.201, 0.15, 7.092], [9.241, 6.435, 7.341], [7.943, 5.784, 8.033], [10.402, 3.169, 10.155], [3.154, 8.936, 8.941], [9.511, 9.993, 9.385], [2.418, 3.826, 9.035], [5.884, 4.93, 5.44], [5.744, 4.145, 22.34], [5.747, 7.646, 22.333], [8.272, 0.652, 22.534], [9.875, 7.696, 20.501], [8.269, 7.65, 22.531], [4.488, 0.645, 23.917], [2.347, 8.928, 18.628], [9.738, 4.148, 23.929], [3.018, 7.642, 22.524], [2.652, 0.72, 13.368], [9.244, 6.253, 17.398], [0.497, 0.658, 22.335], [9.617, 3.503, 19.131], [8.073, 4.359, 15.544], [4.489, 4.143, 23.922], [6.126, 4.968, 16.357], [9.547, 4.952, 14.276], [5.778, 2.397, 24.297], [4.196, 7.382, 19.559], [0.493, 4.146, 22.346], [9.738, 7.648, 23.918], [3.315, 5.665, 18.966], [9.178, 4.021, 17.248], [3.338, 2.391, 24.351], [1.837, 9.468, 20.601], [0.598, 3.644, 13.837], [0.529, 9.4, 24.28], [3.356, 2.354, 17.468], [1.906, 9.396, 22.812], [0.496, 7.644, 22.335], [3.022, 0.648, 22.526], [3.339, 9.393, 24.338], [6.817, 5.895, 20.719], [0.494, 0.483, 20.226], [7.954, 4.355, 20.12], [7.244, 2.285, 11.434], [8.588, 5.903, 24.35], [9.741, 0.649, 23.92], [5.748, 0.656, 22.338], [1.902, 2.396, 22.825], [6.955, 0.371, 17.192], [5.777, 9.396, 24.284], [7.387, 4.616, 18.185], [7.154, 5.898, 22.822], [0.72, 4.208, 20.194], [8.269, 4.149, 22.543], [1.333, 2.358, 20.647], [3.339, 5.898, 24.348], [6.101, 7.671, 20.098], [7.156, 9.4, 22.821], [7.51, 2.453, 20.596], [2.048, 5.702, 20.593], [0.547, 7.212, 16.862], [1.725, 4.375, 18.35], [4.486, 7.643, 23.912], [1.901, 5.893, 22.825], [8.59, 9.399, 24.349], [0.17, 0.45, 16.95], [0.528, 5.9, 24.296], [7.154, 2.399, 22.827], [9.558, 0.689, 18.692], [6.837, 6.884, 16.322], [6.755, 9.424, 20.714], [5.348, 1.389, 19.106], [7.154, 9.696, 14.779], [1.488, 6.87, 15.12], [8.175, 7.55, 19.341], [9.13, 2.099, 16.573], [8.59, 2.398, 24.356], [5.777, 5.897, 24.289], [0.53, 2.395, 24.299], [3.018, 4.144, 22.54], [4.812, 2.7, 18.242], [4.956, 0.693, 14.918], [1.253, 1.874, 15.918], [10.168, 10.467, 14.891], [3.917, 9.533, 17.557], [7.471, 0.509, 19.483], [2.408, 7.634, 12.808], [4.587, 4.042, 19.314], [8.83, 8.938, 13.948], [2.366, 6.961, 17.708], [9.616, 5.577, 20.556], [3.201, 5.367, 14.041], [8.968, 8.706, 16.77], [5.956, 2.935, 16.854], [4.171, 5.065, 16.945], [0.462, 7.839, 18.921], [0.674, 1.571, 13.752], [9.491, 9.628, 20.685], [1.55, 0.351, 18.471], [7.251, 1.468, 15.544], [2.279, 3.844, 16.249], [0.207, 4.758, 16.132], [1.104, 9.12, 16.795], [7.995, 7.572, 17.528], [5.284, 9.109, 16.167]]}, "run_times": ["melt and quench of 2 cells with the learned potential PET-MAD, 64 runs (169 atoms): 2,076 to 7,426 s each on 4 vCPUs (AMD EPYC, Intel Xeon).", "r²SCAN relaxation, 126 runs (169 atoms): 527 to 4,284 s each on 16 vCPUs (AMD EPYC, Intel Xeon).", "HSE06 single point, 4 runs (169 atoms): 1,064 to 1,341 s each on 16 vCPUs (AMD EPYC, Intel Xeon).", "r²SCAN relaxation, with no result as it passed its time limit: 21,604 s on 16 vCPUs (Intel Xeon)."]}